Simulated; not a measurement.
{"formula": "Ag4BiF8", "space_group": "R-3m", "property": "magnetic ground state among collinear orders", "method": {"name": "r²SCAN", "program": "dft", "known_error": "On oxides and halides that come out as metals without a U in our tests, it told rightly whether a magnet has a net moment or is an antiferromagnet in 25 of 44, and gave moments to 32 of 38 that have no magnetic order. Its competing phases and elements may have used any of our builds. Put on one zero, their energies agreed within 0.13 meV per atom in nine of ten, but about one magnetic run in fifty ended in another state."}, "notes": ["The moments are spins alone, and a site's is that within a sphere whose radius is about 0.4 of its atom's shortest bond.", "A label such as Ag2 counts that element's sites, in the structure's order.", "The values with spin–orbit coupling rest on a further run, with no atom moved and the spins started along c. All the others leave it out.", "Without a U, r²SCAN can turn an insulating oxide or halide with moments into a metal.", "r²SCAN can give a metal moments that are too large, or that the real one lacks, and can choose the wrong order."], "caution": "Some of these results are doubtful; see the notes after them.", "values": {"magnetic_order": "ferromagnetic", "kind_of_order_is_decided_in_this_method": false, "net_moment_μB_per_formula_unit": 1.0, "magnetisation_T": 0.049, "site_moments_μB": {"Ag2": 0.21, "F1": 0.12}, "spin_polarisation_at_fermi_level_percent": -100, "whole_band_gap_of_the_insulating_spin_eV": 2.41, "with_spin_orbit": {"sizes_of_spin_moments_μB": {"Ag": {"from": 0.0, "to": 0.21}}, "net_spin_moment_μB_per_formula_unit": 0.98}, "without_it_on_the_same_k_points": {"sizes_of_spin_moments_μB": {"Ag": {"from": 0.0, "to": 0.21}}, "net_spin_moment_μB_per_formula_unit": 1.0}, "list_of_orders": [{"order": "parallel spins", "energy_meV_per_magnetic_atom": 0}, {"order": "spins opposed in none of the Ag2–Ag2 pairs at 3.41 Å, none at 5.91 Å and all at 6.23 Å", "energy_meV_per_magnetic_atom": 0.0}, {"order": "spins opposed in 1/3 of the Ag2–Ag2 pairs at 3.41 Å, 2/3 at 5.91 Å and 2/3 at 6.23 Å", "energy_meV_per_magnetic_atom": 12.8}, {"order": "spins opposed in 2/3 of the Ag2–Ag2 pairs at 3.41 Å, 2/3 at 5.91 Å and 2/3 at 6.23 Å", "energy_meV_per_magnetic_atom": 15.9}]}, "structure": {"cell": {"a": 6.82, "c": 17.739}, "sites": [["Ag", "3a", 0, 0, 0], ["Ag", "9e", 0.5, 0, 0], ["Bi", "3b", 0, 0, 0.5], ["F", "6c", 0, 0, 0.2802], ["F", "18h", 0.152, 0.848, 0.5803]], "relaxed_in": "r²SCAN", "starting_structure": "a calculated one from the Alexandria database"}, "ground_state": {"method": "r²SCAN", "program": "dft", "energy_above_hull_meV_per_atom": 138}, "notes_on_the_results": {"notes": ["By their coarse meshes of k-points, the list's energies can be several meV off.", "The polarisation is averaged over about 0.1 eV, and is negative since it favours the minority spin.", "In a separate calculation of its elastic constants at 0 K, a strain lowered the structure's energy, so it came out mechanically unstable. These values are for it undistorted.", "The magnetic order is undecided, since the lowest states are too close to rank with confidence. One of them has opposed spins and no net moment, and the values are for another.", "This is the lowest state found from ten collinear starts. The list's distances and energies, per magnetic atom, are from rougher runs with fewer k-points, on the structure relaxed from parallel spins. With the full k-points, and relaxed only where that promised a gain, the best other state lies within 0.1 meV per magnetic atom of it. The list leaves out further states, from +16.2 up. The atoms that count as magnetic here are 3/4 of the Ag.", "The ground state's Fermi level lies about 0.1 eV below a gap of about 1.9 eV, with 1 hole between them for every 13 atoms. It is a half-metal, with its gap in the majority spin."]}}